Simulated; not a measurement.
{"formula": "Sr5Nb4O15", "space_group": "P-3m1", "property": "band gap under pressure", "method": {"name": "r²SCAN, from cells of slightly less and more volume with the shape and atoms relaxed, at 0 K", "program": "dft", "known_error": "In our tests of r²SCAN on nine mostly stiff crystals without moments, the gap's dE/d ln V was on average 1.0 eV from the measured one and its dE/dP 7 meV per GPa, though a soft crystal's error per GPa can be many times that."}, "notes": ["The remaining notes are on the crystal's structure and ground state.", "In a wide-gap oxide of Ti, V, Nb, Ta, Mo or W, the gap in r²SCAN is typically 0 to 15% below the measured edge of absorption, by our tests."], "caution": "Some of these results are doubtful; see the notes after them.", "structure": {"cell": {"a": 5.666, "c": 11.502}, "sites": [["Sr", "1a", 0, 0, 0], ["Sr", "2d", "1/3", "2/3", 0.2183], ["Sr", "2d", "1/3", "2/3", 0.5629], ["Nb", "2c", 0, 0, 0.321], ["Nb", "2d", "1/3", "2/3", 0.894], ["O", "3e", 0.5, 0, 0], ["O", "6i", 0.1656, 0.8344, 0.8062], ["O", "6i", 0.169, 0.831, 0.3917]], "relaxed_in": "r²SCAN", "starting_structure": "a guess, made by putting other elements into another crystal's structure, and relaxing or resizing it with learned potentials"}, "values": {"gap_slope_with_pressure_meV_per_GPa": null, "gap_slope_with_log_volume_eV": null, "least_direct_gap_slope_with_log_volume_eV": null, "hydrostatic_bulk_modulus_GPa": 132}, "ground_state": {"method": "r²SCAN", "program": "dft", "energy_above_hull_meV_per_atom": 15, "band_gap_eV": 3.14, "magnetic_order": "none"}, "notes_on_the_results": {"notes": ["With 2% less and more volume (steps of 0.02 in ln V), and the shape and atoms relaxed, the pressure changes by +2.75 and −2.52 GPa, which is a bulk modulus of 132 GPa. Each 1% of volume changes a by 0.29% and c by 0.42%.", "The r²SCAN gap changes by −8 meV when squeezed and by −1 meV when stretched. Those make no single slope. The squeezed side alone gives a dE/d ln V of 0.40 eV and the stretched side −0.05, and neither counts as a result.", "The least direct gap changes by −13 meV when squeezed and by +2 meV when stretched. Those make no single slope. The squeezed side alone gives a dE/d ln V of 0.64 eV and the stretched side 0.09, and neither counts as a result.", "The remaining notes are on the crystal's structure and ground state.", "The crystal lies 15 meV per atom above another structure of this formula, a measured one (COD 8101224) in space group P-3c1."]}, "run_times": {"this_property": ["r²SCAN relaxation in a fixed cell, 5 runs (24 atoms, 196 k-points): from 13 s (1 step) to 35 s (7 steps) on 16 vCPUs (AMD EPYC), summing to 1.8 min.", "r²SCAN single point with band energies, 3 runs (24 atoms, 36 k-points, bands at 43 k-points): 9 to 11 s each on 16 vCPUs (AMD EPYC), summing to 30 s.", "Together these used 37 vCPU-minutes."]}}